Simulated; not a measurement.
{"formula": "BeFe2PaO6", "space_group": "P1", "property": "relaxed structure and formation energy", "method": {"name": "r²SCAN+U (U = 2.5 eV on Fe)", "program": "dft", "known_error": "On oxides and halides with a U in our tests, it missed measured formation enthalpies by 0.03 eV per atom and volumes by 1% on average."}, "notes": ["The values with spin–orbit coupling rest on a further run, with no atom moved and the spins started along c. All the others leave it out. With Pa to Cm we haven't tested the coupling's effect on the formation energy against measurement, and it can differ much between functionals and between programs.", "The hull is built from a list of measured and predicted phases of these elements, in the same method. Most of those were relaxed by a learned potential and then loosely by DFT, which in a few left the potential's cell as it was.", "The energies of the metals with a U, and of O₂, F₂ and Cl₂, each have a shift that is fitted to measured formation enthalpies.", "A label such as Fe1 counts that element's sites, in the structure's order.", "The formation energy is relative to hcp Be, Fe's fitted energy, tetragonal Pa and O₂'s fitted energy.", "Our list of phases has no other structure of this formula, so none was compared.", "Few compounds of Pa have been made, so a missing competing phase is likelier than usual.", "Protactinium has no stable isotope, so this crystal is radioactive.", "Its gap is called direct or indirect in the zone of the magnetic cell, which is twice as large as the crystal's primitive cell and folds its bands.", "In our tests on oxides, the gap in r²SCAN with a U missed measured ones by 0.5 eV on average, and was about as often too wide as too narrow.", "r²SCAN+U can choose the wrong magnetic order, or give one to a crystal that really has none."], "caution": "Some of these results are doubtful; see the notes after them.", "values": {"formation_energy_eV_per_atom": -2.552, "energy_above_hull_meV_per_atom": 164, "band_gap_eV": 1.28, "gap_is_direct": false, "least_direct_gap_eV": 1.31, "density_g_per_cm3": 6.66, "volume_Å3_per_atom": 11.17, "magnetic_order": "antiferromagnetic", "kind_of_order_is_decided_in_this_method": true, "net_moment_μB_per_formula_unit": 0.0, "formation_energy_with_spin_orbit_eV_per_atom": -2.562, "band_gap_with_spin_orbit_eV": 1.24, "dimensions_of_bonding": 3, "is_polar": true, "nearest_neighbours_Å": {"Be–O": 1.6, "Fe–O": 1.92, "Pa–O": 2.12}, "neighbours": {"Be": "4 O at 1.60 to 1.70 Å [BeO₄ tetrahedron, angles 106 to 117°]", "Fe1": "6 O (5 at 1.92 to 2.05 and 1 at 2.74 Å) [distorted FeO₅ square pyramid; 1 more O at 3.18 Å]", "Fe2": "7 O at 1.98 to 2.65 Å and 1 Be at 2.60 Å", "Pa": "7 O at 2.12 to 2.55 Å", "O1": "1 Be at 1.70 Å, 3 Fe (1 at 2.07, 1 at 2.65 and 1 at 2.74 Å) and 1 Pa at 2.15 Å", "O2 and O3": "1 Be at 1.62 to 1.68 Å, 2 Fe (1 at 2.03 to 2.05 and 1 at 2.39 to 2.54 Å) and 1 Pa at 2.19 to 2.21 Å", "O4": "2 Fe at 1.95 and 1.98 Å and 1 Pa at 2.12 Å", "O5": "1 Be at 1.60 Å, 2 Fe at 1.98 and 2.23 Å and 1 Pa at 2.29 Å", "O6": "2 Fe at 1.92 and 2.08 Å (106° apart) and 2 Pa at 2.44 and 2.55 Å"}, "shortest_distances_of_other_pairs_Å": {"Fe–Fe": 3.16, "Fe–Pa": 3.19, "Be–Pa": 3.31}, "lowest_mixture_of_other_formulas": [{"formula": "Fe3O4", "space_group": "Imma", "share_of_atoms": 0.438, "formation_energy_eV_per_atom": -1.65, "structure_is_from": "the Materials Project"}, {"formula": "Pa2O5", "space_group": "R-3m", "share_of_atoms": 0.35, "formation_energy_eV_per_atom": -3.954, "structure_is_from": "our own calculations"}, {"formula": "BeO", "space_group": "P6_3mc", "share_of_atoms": 0.2, "formation_energy_eV_per_atom": -3.052, "structure_is_from": "the Materials Project"}, {"formula": "Fe", "share_of_atoms": 0.013}], "energy_above_that_mixture_meV_per_atom": 164}, "structure": {"cell": {"a": 4.651, "b": 5.332, "c": 5.592, "alpha": 62.24, "beta": 65.53, "gamma": 79.1}, "sites": [["Be", "1a", 0, 0, 0], ["Fe", "1a", 0.4282, 0.3833, 0.1105], ["Fe", "1a", 0.6106, 0.0407, 0.734], ["Pa", "1a", 0.2681, 0.6761, 0.5344], ["O", "1a", 0.0864, 0.0126, 0.6675], ["O", "1a", 0.1667, 0.7156, 0.1695], ["O", "1a", 0.1685, 0.2832, 0.946], ["O", "1a", 0.5741, 0.3824, 0.3906], ["O", "1a", 0.6236, 0.0121, 0.1404], ["O", "1a", 0.6679, 0.6504, 0.7217]], "relaxed_in": "r²SCAN+U (U = 2.5 eV on Fe)", "before_relaxation": {"source": "a calculated one from the Alexandria database", "space_group": "P1", "cell": {"a": 4.744, "b": 5.301, "c": 5.7, "alpha": 62.96, "beta": 66.06, "gamma": 77.97}, "sites": [["Be", "1a", 0, 0, 0], ["Fe", "1a", 0.4165, 0.3968, 0.1104], ["Fe", "1a", 0.5982, 0.0666, 0.7611], ["Pa", "1a", 0.2909, 0.6851, 0.5275], ["O", "1a", 0.0631, 0.0049, 0.6766], ["O", "1a", 0.1506, 0.7144, 0.1889], ["O", "1a", 0.181, 0.2797, 0.9305], ["O", "1a", 0.5754, 0.3796, 0.3867], ["O", "1a", 0.6264, 0.0192, 0.1352], ["O", "1a", 0.6309, 0.6596, 0.7265]]}}, "notes_on_the_results": {"notes": ["DFT reaches this structure both by itself and after a learned potential has taken the relaxation's first steps. No distortion of lower symmetry was looked for, except any that an order of spins or orbitals brings, so the crystal may be unstable against one.", "Through its 4 O, Be shares a face with 1 Fe, an edge with 1 Fe, and corners with 4 Fe and 4 Pa. Through its 6 O, Fe1 shares edges with 3 Fe and 3 Pa, and corners with 4 Be, 1 Fe (Fe–O–Fe 110°) and 1 Pa. Through its 7 O, Fe2 shares a face with 1 Be, edges with 1 Be, 3 Fe and 4 Pa, and corners with 3 Fe. Through its 7 O, Pa shares edges with 7 Fe, and corners with 4 Be, 1 Fe and 2 Pa.", "The lowest calculated mixture of competing phases rests on the fitted energy of Fe, with which that metal's compounds are usually off by 0.1 eV for each of its atoms, and seldom by over 0.3. Alloys and other metal-rich compounds of Fe are left out in r²SCAN+U, and one of them might lower the mixture.", "Occupations of the d shells' natural orbitals, out of 1 for each spin, with U = 2.5 eV on Fe: Fe1, majority 1.00 × 2, 0.99 × 3 and minority 0.27, 0.23, 0.13, 0.11, 0.09; Fe2, majority 1.00, 0.99 × 4 and minority 0.97, 0.11, 0.09, 0.06, 0.05.", "The electrons with a U may settle in several states, and this is the lowest that a search found in this cell."]}, "run_times": {"relaxation_and_ground_state": ["The learned potential PET-OMat, first guess at the structure, which DFT may not use (10 atoms): 7 s on 4 vCPUs (AMD EPYC).", "r²SCAN+U single point, 28 runs: from 27 s (20 atoms, 24 k-points, spin-polarised, light settings) to 4.9 min (10 atoms, 80 k-points, spin-polarised) on 4 vCPUs (Intel Xeon), summing to 37 min.", "r²SCAN+U single point, 4 runs (spin-polarised): from 47 s (40 atoms, 16 k-points, light settings) to 3.6 min (20 atoms, 196 k-points) on 16 vCPUs (Intel Xeon), summing to 7.2 min.", "r²SCAN+U search for the lowest filling of the orbitals, 3 runs (spin-polarised, light settings): from 40 s (20 atoms, 18 k-points) to 97 s (10 atoms, 36 k-points) on 4 vCPUs (Intel Xeon), summing to 3.8 min.", "r²SCAN+U relaxation, 4 runs (spin-polarised): from 2.0 min (10 atoms, 80 k-points, 9 steps) to 6.3 min (20 atoms, 48 k-points, 11 steps) on 16 vCPUs (Intel Xeon), summing to 15 min.", "r²SCAN+U single point with band energies, 3 runs (20 atoms, spin-polarised): from 37 s (36 k-points, bands at 14 k-points) to 4.3 min (196 k-points, bands at 176 k-points) on 16 vCPUs (Intel Xeon), summing to 8.5 min.", "r²SCAN+U+SOC single point with band energies (20 atoms, 36 k-points, bands at 14 k-points): 2.5 min on 16 vCPUs (Intel Xeon).", "Together these used 12 vCPU-hours."]}}